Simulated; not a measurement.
{"formula": "BaWO4", "space_group": "I4_1/a", "property": "point defect", "of": {"defect": "K on Ba's site"}, "method": {"name": "r²SCAN supercell at one k-point, searched from several starting structures in PBEsol, corrected for its size, and set against HSE06's band edges", "program": "VASP 6.6.1, with our DFT code for the band edges and the permittivity, and pydefect 0.10.1 for the correction", "known_error": "Twenty-four acceptors' levels were 0.26 eV from measured ones on average, and mostly too deep; formation energies were 0.5 eV off for Schottky and Frenkel pairs, nearly all in halides, and a like calculation of neutral oxygen vacancies was 0.8 eV off."}, "notes": ["Charges from +3 to −1 were calculated, in a supercell of 60 atoms whose images lie 10.9 Å apart. There, at one mean-value k-point, away from Γ, VASP relaxed 13 defect structures with PBEsol, and then, with r²SCAN, the best at each charge that the defect held. A relaxation stops, often at its first step in the second functional, once it is predicted to gain under 4 meV more in the first or 8 meV in the second, and that gain is counted. One that runs out of steps may have up to 50 meV left. The size correction (after Kumagai and Oba) uses a static permittivity of 7.6 to 9.2 by axis.", "The band edges are HSE06's, by our DFT code, 6.3 eV apart. Aligned by the mean electrostatic potential, HSE06's valence-band top lies 0.71 eV below r²SCAN's, and its conduction-band bottom 0.42 eV above r²SCAN's, whose gap is 5.19 eV with the supercell's settings. These values leave out spin–orbit coupling, which narrows the ground state's gap by 0.05 eV. Unless it is said below, a deep level stays put while those edges move, so its depth changes by that edge's shift.", "This K has no valence electron left to give once the defect's charge is −1, so at +1 the further holes are on the host's atoms, some of which may have formed a new bond. Only the nearest neighbours are listed, so longer bonds may be left out.", "The remaining notes are on the crystal's structure and ground state.", "In a wide-gap oxide of Ti, V, Nb, Ta, Mo or W, the gap in r²SCAN is typically 0 to 15% below the measured edge of absorption, by our tests."], "caution": "Some of these results are doubtful; see the notes after them.", "values": {"stable_charges": null, "transition_levels": null, "formation_energy_with_fermi_level_at_valence_band_top_eV": null, "formation_energy_with_fermi_level_in_mid_gap_eV": null}, "structure": {"origin_choice": 2, "cell": {"a": 5.643, "c": 12.684}, "sites": [["Ba", "4a", 0, 0.25, 0.125], ["W", "4b", 0, 0.25, 0.625], ["O", "16f", 0.125, 0.0196, 0.7036]], "relaxed_in": "r²SCAN", "starting_structure": "a calculated one from the Materials Project"}, "ground_state": {"method": "r²SCAN", "program": "our DFT code", "energy_above_hull_meV_per_atom": 0, "magnetic_order": "none"}, "notes_on_the_results": {"notes": ["The defect's levels aren't settled, since at a charge of +3 and +2 the whole cell rearranged. Started from the same rearrangement, the perfect supercell gains nothing that matters in PBEsol, so the rearrangement is the defect's own, and reaches too far for this cell.", "The study goes on without counting those runs of the defect, so none of the numbers below is settled. That leaves no calculated state at a charge of +3 and +2, though one there may be stable. It may lie far lower, so any formation energy below may be far too high, and any charge beyond those that were calculated is a guess. As the Fermi level rises through the gap, the defect's charge goes from +1 to 0, then −1. (+1/0) isn't settled: it comes out 0.55 eV above the valence-band top and 5.77 eV below the conduction-band bottom, but would move towards the trapped hole's level by as much as that one is too deep. The crossing (+1/−1) doesn't depend on that, and lies 0.86 eV above the valence-band top. (0/−1) lies 1.17 eV above the valence-band top and 5.15 eV below the conduction-band bottom: its hole traps itself on a pair of O that were 2.88 Å apart. That comes from the closed shell's own orbital, counted from the band edge, which avoids the self-interaction that spreads such a carrier. This level moves with that edge, so HSE06's shift is no part of its depth. A missing state could only deepen the acceptor level.", "At a charge of −1, it has 8 O at 2.81 to 2.88 Å, where Ba had 8 O at 2.75 to 2.79 Å. At a charge of +1, it has 8 O at 2.75 to 3.07 Å, where Ba had 8 O at 2.75 to 2.79 Å, and one O atom has moved 1.2 Å off its site. At a charge of 0 the defect has the trapped hole. It is shared by two O, which close from 2.88 to 2.50 Å and hold 60% and 29% of its orbital.", "Formation energy, not settled: 0.00 eV with the Fermi level in mid-gap (1.43 eV at the valence-band top and −3.16 eV at the conduction-band bottom), under the conditions of growth that favour the defect most, with chemical potentials, counted from the elements at 0 K, of −3.30 eV for K and −6.82 eV for Ba, in equilibrium with O₂ gas at 1000 K and 1 bar and solid K₂W₂O₇ from the Materials Project. Where the energy is below zero, the defect would form until it had moved the Fermi level.", "At a charge of 0 the defect can capture an electron from the conduction-band bottom, which frees 5.15 eV. Its luminescence isn't settled, since its levels aren't, so these numbers are only for information. The atoms then move, by 8.4 amu^½ Å in mass-weighted distance, and give 1.67 eV to phonons, so the emission peaks at 3.48 eV. Of that relaxation, 0.35 eV is the correction for the cell's size, mostly for the ions' polarisation beyond it. The motion and its forces are only those within the cell. By the forces that set off that motion, the phonons' mean energy is 45 meV, and so the Huang–Rhys factor is 37. That makes the band 0.64 eV wide at half its height in the cold, and 0.77 eV at 300 K. The two states' parabolas cross 1.8 eV up, which is the classical barrier to capture without light. Any error in HSE06's gap passes into these energies.", "At a charge of +3 and +2 at least one starting structure didn't settle, or rearranged the whole cell, and is left out.", "These further numbers aren't settled. A state at a charge of +2 isn't counted, since the whole cell rearranged. If it is counted, then by r²SCAN's own states, at +2, +1 and −1, without the trapped one, (+2/+1) lies 0.85 eV above the valence-band top."]}, "run_times": {"this_property": ["Our DFT code, r²SCAN single point (12 atoms, 4×4×4 k-mesh): 6 s on 4 vCPUs (AMD EPYC).", "Our DFT code, HSE06 single point with band energies (12 atoms, 32 k-points, bands at 3 k-points): 44 s on 16 vCPUs (AMD EPYC).", "Our DFT code, r²SCAN single point with band energies (12 atoms, 5×5×5 k-mesh, bands at 4 k-points): 7 s on 4 vCPUs (AMD EPYC).", "Our DFT code, r²SCAN DFPT Γ-point phonons, permittivity and Born charges with their ground state (12 atoms, 4×4×4 k-mesh, further k-points of its own for the field's response): 21 s on 16 vCPUs (AMD EPYC).", "pydefect, finite-size charge corrections, 22 runs: 2 to 3 s each on 4 vCPUs (AMD EPYC), summing to 56 s.", "Its runs, timed or not, include those on the perfect crystal, and any on an element, but not those behind its hull of competing phases."]}}